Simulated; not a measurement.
{"formula": "Nb4GaC2As", "space_group": "P-6m2", "property": "Bader charges", "method": {"name": "r²SCAN, with Bader's analysis of the density", "program": "our DFT code", "known_error": "In our tests on over 100 crystals, our DFT code's and VASP's mean charges of an element differed by 0.01 e in the median, and by about 0.3 e at most, in perchlorates, where our DFT code's match a calculation with all the electrons."}, "notes": ["Sites are numbered by element in the order of the structure's list, and are given only where an element's atoms differ by 0.05 e or more.", "A Bader charge is not an oxidation state: in a salt it's usually smaller, and in an alloy it also counts how the atoms share the space.", "Our own script averages the atoms' charges, and gives any maximum of the density on a bond between two like atoms of a non-metal or metalloid to those atoms.", "Electrons between the atoms, as in an electride, count as an atom's unless the density has a maximum there."], "values": {"mean_charges_e": {"Nb": 1.39, "Ga": -0.73, "C": -1.87, "As": -1.1}, "charges_of_unlike_sites_e": {"Nb1": 1.46, "Nb2": 1.32}, "mean_basin_volumes_Å3": {"Nb": 13.1, "Ga": 20.1, "C": 11.7, "As": 19.6}}, "structure": {"cell": {"a": 3.256, "c": 12.576}, "sites": [["Nb", "2g", 0, 0, 0.3514], ["Nb", "2h", "1/3", "2/3", 0.1665], ["Ga", "1a", 0, 0, 0], ["C", "2i", "2/3", "1/3", 0.2566], ["As", "1d", "1/3", "2/3", 0.5]], "relaxed_in": "r²SCAN", "starting_structure": "a calculated one from the Open Quantum Materials Database"}, "ground_state": {"method": "r²SCAN", "program": "our DFT code", "energy_above_hull_meV_per_atom": 18, "magnetic_order": "none"}, "run_times": {"this_property": ["Our DFT code, r²SCAN single point with Bader charges (8 atoms, 900 k-points): 27 s on 4 vCPUs (AMD EPYC)."]}}